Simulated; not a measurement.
{"material": "amorphous Si₅₁Sr₃₄Al₁₅ oxide", "family": "silicate glasses and oxynitrides", "design": {"base": "Si", "second": "Sr", "second_percent": 34, "third": "Al", "third_percent": 15, "fourth": null, "fourth_percent": 0, "nitrogen": 0}, "nominal_atomic_percent": {"Al": 5.8, "O": 61.32, "Si": 19.73, "Sr": 13.15}, "method": "One cell of this glass, which learned potentials quenched from the melt and DFT then relaxed. One cell's values scatter about the glass's. Springs kept the hot anions from pairing. So fast a quench leaves more disorder than a real glass has, and the composition may really crystallise or unmix. VASP then calculated the cells in r²SCAN+rVV10 at one k-point, without spin. A cell counts as relaxed if no force is over 0.15 eV/Å. A learned potential proposes how the ions follow a strain or a field, and directions in which it slides are pinned. That can leave one cell's modulus a fifth too high. The moduli are Voigt's averages, an upper bound. Neighbours are counted within 1.32 times the cation's usual distance to its three nearest anions, and their means are over the cations. The mean bond length averages each kind of bond's median. The formation energy is from the elements' crystals and molecules, whose runs had their own cutoff and k-meshes, with no correction. The electrons' responses are plain r²SCAN's. The spectrum is of independent electrons on a finer mesh, with the empty bands raised by HSE06's shift. Tauc's line is fitted where α is 30,000 to 200,000 per cm, and no gap is given where it ends well below the cells' lowest transitions. The index is at 633 nm, from ε∞ in a finite field, with that spectrum's dispersion.", "check_against_measurements": {"summary": "Against measurements on dense films and bulk glasses of oxides and oxynitrides, this method's mean error, and its root-mean-square error in a change, were: density 1% low and 5% (45 cases); Young's modulus 18% low and 21% (29 cases); index 1% high and 3% (34 cases); dielectric constant κ 3% low and 37% (76 cases); Tauc gap 13% low and 23% (31 cases, and 1 with no value). Over amorphous materials of all sorts, they were 1% high and 2% for 50 bond lengths, and 1% high and 13% for 53 coordination numbers. No formation energy or thermal conductivity was compared.", "properties": {"density": {"bar": "met", "least_change_taken_as_resolved": "12%"}, "Young's modulus": {"bar": "missed, with an error in a change of 21% (23% among films), against a bar of 11% and 64% for predicting no change", "least_change_taken_as_resolved": "26%"}, "refractive index": {"bar": "missed, with an error in a change of 4.1% among films, against a bar of 3.5% and 19% for predicting no change", "least_change_taken_as_resolved": "7%"}, "dielectric constant κ": {"bar": "missed, with an error in a change of 37% (45% among films), against a bar of 15% and 90% for predicting no change", "least_change_taken_as_resolved": "57%"}, "Tauc gap": {"bar": "missed, with an error in a change of 23%, against a bar of 9% and 39% for predicting no change", "least_change_taken_as_resolved": "26%"}, "mean bond length": {"bar": "missed, with an error in a change of 2.7% among films, against a bar of 2% and 22% for predicting no change", "least_change_taken_as_resolved": "4%"}, "mean coordination number": {"bar": "missed, with an error in a change of 13% (15% among films), against a bar of 10% and 69% for predicting no change", "least_change_taken_as_resolved": "17%"}}}, "atoms_in_the_cell": {"Al": 6, "O": 62, "Si": 20, "Sr": 13}, "density_g_per_cm3": 3.351, "youngs_modulus_gpa": 60.788, "mean_coordination": 5.077, "mean_bond_length_angstrom": 2.121, "formation_energy_ev_per_atom": -3.166, "static_dielectric_constant": 9.006, "refractive_index": 1.62, "tauc_gap_ev": 6.132, "bulk_modulus_gpa": 47.86, "shear_modulus_gpa": 23.592, "electronic_dielectric_constant": 2.587, "hse06_gap_between_levels_at_gamma_ev": 5.462, "failures": [], "structure_from_the_learned_potential": {"cubic_cell_side_angstrom": 11.338, "positions_angstrom": {"Al": [[1.982, 0.386, 0.442], [7.285, 11.278, 7.625], [4.436, 4.316, 11.042], [3.799, 10.241, 5.168], [0.64, 6.922, 8.262], [8.779, 9.8, 9.579]], "O": [[5.452, 10.427, 4.596], [9.237, 11.315, 10.325], [3.503, 6.204, 7.104], [10.218, 6.671, 0.869], [3.747, 0.333, 0.449], [5.693, 3.238, 0.197], [4.651, 5.968, 0.204], [7.503, 10.1, 2.853], [6.382, 6.127, 2.023], [9.003, 4.591, 9.247], [1.588, 8.118, 7.282], [8.371, 5.584, 6.118], [1.49, 1.818, 1.473], [2.64, 9.351, 4.099], [3.061, 0.406, 4.08], [1.408, 7.799, 2.417], [7.264, 5.93, 10.761], [0.038, 3.958, 8.174], [4.017, 8.599, 6.123], [1.14, 4.35, 2.339], [0.804, 1.733, 7.123], [0.409, 8.571, 0.117], [3.904, 4.661, 9.389], [5.141, 1.378, 2.612], [1.593, 0.502, 10.106], [9.115, 8.621, 10.811], [9.528, 4.219, 3.46], [4.591, 7.414, 9.076], [6.296, 0.614, 0.437], [2.027, 6.346, 9.232], [0.044, 4.284, 10.757], [9.873, 9.632, 8.164], [6.559, 5.108, 8.291], [10.13, 2.332, 9.821], [10.824, 6.387, 7.015], [2.248, 6.939, 4.91], [3.878, 7.136, 2.854], [8.6, 1.105, 7.979], [7.99, 2.534, 1.286], [2.976, 3.769, 0.542], [7.994, 2.475, 4.724], [8.373, 6.948, 8.368], [6.302, 8.169, 0.403], [5.052, 10.112, 2.02], [1.206, 4.089, 5.802], [10.616, 9.409, 2.541], [4.746, 2.067, 5.148], [5.997, 1.017, 7.205], [9.094, 8.08, 6.113], [8.007, 10.354, 6.331], [3.229, 2.975, 3.201], [10.365, 1.731, 3.708], [7.135, 10.106, 8.94], [3.625, 11.285, 6.617], [7.522, 2.085, 10.028], [3.788, 2.529, 7.466], [6.135, 8.097, 3.665], [10.58, 10.349, 5.7], [10.122, 3.215, 5.955], [1.472, 10.431, 1.542], [5.432, 5.606, 4.432], [10.903, 7.057, 9.593]], "Si": [[3.605, 6.176, 8.837], [0.255, 3.167, 6.708], [2.592, 7.864, 3.545], [6.895, 2.15, 0.186], [6.033, 9.714, 3.288], [2.819, 7.569, 6.389], [4.484, 1.328, 6.7], [5.028, 0.278, 1.393], [0.563, 9.104, 1.653], [8.892, 1.325, 9.56], [9.46, 9.614, 6.578], [7.731, 5.654, 9.215], [9.536, 2.926, 4.431], [2.207, 3.232, 1.89], [9.222, 6.652, 6.929], [4.006, 1.622, 3.758], [10.416, 7.671, 10.975], [6.111, 6.604, 0.39], [5.407, 6.7, 3.267], [10.461, 3.91, 9.528]], "Sr": [[5.143, 9.504, 10.213], [0.703, 11.259, 3.861], [2.132, 2.697, 9.232], [3.528, 4.24, 5.606], [10.41, 3.009, 1.38], [6.157, 7.09, 6.715], [0.83, 10.868, 8.021], [6.918, 3.818, 2.999], [11.309, 5.603, 4.388], [8.49, 8.186, 1.866], [7.634, 3.3, 7.062], [1.41, 5.984, 0.399], [8.591, 0.134, 4.274]]}}, "structure_relaxed_by_dft": {"cubic_cell_side_angstrom": 11.226, "positions_angstrom": {"Al": [[1.925, 0.387, 0.458], [7.228, 11.136, 7.517], [4.414, 4.238, 10.936], [3.757, 10.167, 5.142], [0.621, 6.818, 8.19], [8.712, 9.634, 9.476]], "O": [[5.414, 10.358, 4.585], [9.209, 11.151, 10.207], [3.489, 6.145, 7.04], [10.091, 6.51, 0.934], [3.682, 0.423, 0.479], [5.685, 3.192, 0.218], [4.552, 5.897, 0.23], [7.394, 10.022, 2.746], [6.311, 6.066, 2.006], [8.928, 4.551, 9.161], [1.556, 8.049, 7.234], [8.237, 5.512, 6.023], [1.423, 1.797, 1.515], [2.581, 9.282, 4.095], [3.075, 0.422, 4.039], [1.331, 7.703, 2.443], [7.178, 5.886, 10.655], [0.104, 3.97, 8.076], [3.989, 8.54, 6.082], [1.168, 4.359, 2.334], [0.806, 1.728, 6.994], [0.372, 8.428, 0.145], [3.897, 4.586, 9.294], [5.189, 1.376, 2.605], [1.559, 0.46, 10.004], [8.992, 8.456, 10.723], [9.37, 4.248, 3.451], [4.601, 7.337, 9.006], [6.234, 0.556, 0.386], [2.031, 6.29, 9.151], [0.109, 4.249, 10.658], [9.786, 9.462, 8.049], [6.471, 5.053, 8.204], [10.102, 2.306, 9.681], [10.718, 6.307, 6.917], [2.24, 6.857, 4.881], [3.823, 7.092, 2.799], [8.562, 1.054, 7.862], [7.945, 2.435, 1.308], [2.956, 3.673, 0.519], [7.881, 2.42, 4.665], [8.283, 6.901, 8.25], [6.191, 8.121, 0.422], [4.921, 10.011, 2.026], [1.127, 4.075, 5.622], [10.441, 9.334, 2.545], [4.75, 2.08, 5.129], [5.923, 1.002, 7.204], [9.026, 7.977, 5.943], [7.935, 10.236, 6.202], [3.255, 2.965, 3.16], [10.293, 1.801, 3.669], [7.082, 9.963, 8.826], [3.543, 11.206, 6.581], [7.506, 2.047, 9.913], [3.732, 2.568, 7.405], [6.069, 8.024, 3.669], [10.522, 10.264, 5.624], [9.948, 3.189, 5.959], [1.446, 10.308, 1.543], [5.344, 5.543, 4.408], [10.779, 6.877, 9.533]], "Si": [[3.608, 6.102, 8.759], [0.239, 3.166, 6.604], [2.546, 7.799, 3.53], [6.87, 2.082, 0.178], [5.952, 9.636, 3.264], [2.794, 7.506, 6.349], [4.43, 1.349, 6.672], [4.98, 0.282, 1.383], [0.504, 9.006, 1.668], [8.876, 1.279, 9.438], [9.387, 9.498, 6.459], [7.653, 5.608, 9.112], [9.407, 2.944, 4.415], [2.189, 3.198, 1.885], [9.121, 6.572, 6.808], [4.037, 1.626, 3.734], [10.281, 7.496, 10.909], [6.012, 6.556, 0.38], [5.339, 6.636, 3.244], [10.403, 3.901, 9.423]], "Sr": [[5.082, 9.46, 10.091], [0.73, 0.023, 3.835], [2.09, 2.668, 9.174], [3.444, 4.225, 5.518], [10.291, 3.112, 1.395], [6.095, 7.033, 6.629], [0.83, 10.749, 7.884], [6.787, 3.738, 2.971], [11.177, 5.664, 4.235], [8.358, 8.047, 1.906], [7.498, 3.229, 7.0], [1.51, 5.949, 0.395], [8.576, 0.121, 4.129]]}}, "run_times": ["melt and quench on the learned potential PET-MAD-S 1.6 (with VASP's single points, to correct its pressure), 6 runs (101 to 103 atoms): 5,427 to 7,263 s each on 4 vCPUs (AMD EPYC).", "r²SCAN+rVV10 relaxation in VASP, 6 runs (101 to 103 atoms): 361 to 793 s each on 16 vCPUs (AMD EPYC).", "r²SCAN response to a field in VASP, 4 runs (101 to 103 atoms): 675 to 1,826 s each on 16 vCPUs (AMD EPYC, Intel Xeon).", "r²SCAN+rVV10 force constants in VASP, 4 runs (101 to 103 atoms): 466 to 748 s each on 16 vCPUs (AMD EPYC, Intel Xeon).", "r²SCAN+rVV10 elastic constants in VASP, 5 runs (101 to 103 atoms): 977 to 1,746 s each on 16 vCPUs (AMD EPYC).", "HSE06 levels in VASP, 4 runs (101 to 103 atoms): 162 to 262 s each on 16 vCPUs (AMD EPYC, Intel Xeon).", "r²SCAN optical spectrum in VASP, 4 runs (101 to 103 atoms): 490 to 903 s each on 16 vCPUs (AMD EPYC, Intel Xeon).", "r²SCAN response to a field in VASP (again, by damped steps, as the Born charges had missed their sum rule) (103 atoms): 2,113 s on 16 vCPUs (Intel Xeon).", "r²SCAN+rVV10 elastic constants in VASP, with no result: 1,104 s on 16 vCPUs (AMD EPYC)."]}